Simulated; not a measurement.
{"formula": "Si(CN2)2", "space_group": "Pn-3m", "property": "point defect", "of": {"defect": "Cr on Si's site"}, "method": {"name": "HSE06 supercell at one k-point, with the atoms relaxed from where r²SCAN left them after a search in PBEsol, and corrected for its size", "program": "VASP 6.6.1, with our DFT code for the band gap and the permittivities, and pydefect 0.10.1 for the correction", "known_error": "Twelve levels of V to Ni in five semiconductors, none an oxide or halide, lay 0.2 eV too near the valence band on average and up to 0.75; those tests had no relaxation in the hybrid."}, "notes": ["Only the nearest neighbours are listed, so longer bonds may be left out.", "The remaining notes are on the crystal's structure and ground state.", "The gap in r²SCAN is typically 20 to 30% too narrow, by our tests."], "caution": "Some of these results are doubtful; see the notes after them.", "values": {"host_band_gap_eV": 5.58}, "structure": {"origin_choice": 2, "cell": {"a": 6.641}, "sites": [["Si", "2a", 0.25, 0.25, 0.25], ["C", "4b", 0, 0, 0], ["N", "8e", 0.1043, 0.1043, 0.1043]], "relaxed_in": "r²SCAN", "starting_structure": "a calculated one from the Materials Project"}, "ground_state": {"method": "r²SCAN", "program": "our DFT code", "energy_above_hull_meV_per_atom": 222, "magnetic_order": "none"}, "notes_on_the_results": {"notes": ["The perfect crystal gains by a distortion that a defect or a carrier set off in the larger supercell, so it is probably unstable at 0 K, and these numbers are for the undistorted form.", "Charges from +2 to −2 were calculated, in a supercell of 56 atoms whose images lie 11.5 Å apart. There, at one mean-value k-point, away from Γ, VASP relaxed 23 defect structures with PBEsol, and then, with r²SCAN, the best at each charge that the defect held. A relaxation stops, often at its first step in the second functional, once it is predicted to gain under 4 meV more in the first or 8 meV in the second, and that gain is counted. One that runs out of steps may have up to 50 meV left. The size correction (after Kumagai and Oba) uses a static permittivity of 4.5.", "VASP then relaxed the perfect cell and five of the defect's structures in HSE06, on the same lattice. The perfect cell's atoms hardly moved. The valence-band top is the perfect cell's highest level, moved by r²SCAN's step from its k-point to the true top. The gap of 5.58 eV is HSE06's by our DFT code on r²SCAN's structure, plus the 0.01 eV by which relaxing widened it at the cell's k-point.", "With r²SCAN, VASP also ran the states that are stable or nearly so in a larger supercell, of 126 atoms whose images lie 14.9 Å apart, but at a charge of −2, a distortion arises there by which the perfect crystal itself gains 0.06 eV. So they all keep the first cell's energies, of which that state's is less sure than usual.", "As the Fermi level rises through the gap, the defect's charge goes from +1 to 0, then −1, then −2. (+1/0) lies 0.46 eV above the valence-band top and 5.11 eV below the conduction-band bottom. (0/−1) lies 2.11 eV above the valence-band top and 3.47 eV below the conduction-band bottom. (−1/−2) lies 3.75 eV above the valence-band top and 1.83 eV below the conduction-band bottom.", "Counting from the valence-band top, the study from r²SCAN's energies, in HSE06's gap of 5.57 eV on r²SCAN's structure, has (+1/0) at 1.08 eV; (0/−1) at 2.42 eV; (−1/−2) at 4.06 eV.", "At a charge of +1, with one unpaired electron and 78% of the atoms' spin on one Cr, it has 4 N at 1.75 Å, where Si had 4 N at 1.68 Å. At a charge of 0, with two unpaired electrons and 86% of the atoms' spin on one Cr, it has 4 N at 1.79 Å, where Si had 4 N at 1.68 Å. At a charge of −1, with three unpaired electrons and 88% of the atoms' spin on one Cr, it has 4 N at 1.87 to 1.91 Å, where Si had 4 N at 1.68 Å. At a charge of −2, with four unpaired electrons and 90% of the atoms' spin on one Cr, it has 4 N at 2.02 Å, where Si had 4 N at 1.68 Å, and 7 N atoms have moved 0.6 to 0.7 Å off their sites.", "The defect's own relaxation in HSE06 gained 0.09 eV at +2, 0.10 eV at +1, 0.01 eV at 0, 0.05 eV at −1 and 0.05 eV at −2.", "At a charge of 0 the defect can capture an electron from the conduction-band bottom, which frees 3.47 eV. The atoms then move, by 7.2 amu^½ Å in mass-weighted distance, and give 1.41 eV to phonons, so the emission peaks at 2.05 eV. Of that relaxation, 0.31 eV is the correction for the cell's size, mostly for the ions' polarisation beyond it. The motion and its forces are only those within the cell. By the forces that set off that motion, the phonons' mean energy is 113 meV, and so the Huang–Rhys factor is 13. That makes the band 0.94 eV wide at half its height in the cold, and 0.95 eV at 300 K. The two states' parabolas cross 0.74 eV up, which is the classical barrier to capture without light. Any error in HSE06's gap passes into these energies. Stiff modes rule the phonons' mean energy, and far softer ones the atoms' motion, so that Huang–Rhys factor can't be trusted. This isn't the light of a transition within Cr's own d or f shells, which wasn't calculated. In our one test, HSE06 put the emission of C in GaN 0.6 eV too low.", "At a charge of +2, −1 and −2 at least one starting structure didn't settle, or rearranged the whole cell, and is left out. Where Cr has a partly filled d or f shell, its levels are less sure, since its starting structures and spins are r²SCAN's, and a hybrid too can misplace such a shell.", "In the study in r²SCAN, the last electron at a charge of −2 is bound hardly more deeply, if at all, than one that traps itself in the perfect crystal, which gains 1.39 eV with its self-interaction avoided. So it may belong or pass to the host, and that charge may not be stable. HSE06 often makes so wide a gap too narrow, by a few tenths of an eV or, in the widest, by over 2 eV, so levels may lie further from one edge or both than is given, and one just inside the true gap may be missed."]}, "run_times": {"this_property": ["Our DFT code, r²SCAN single point (14 atoms, 32 k-points): 8 s on 4 vCPUs (Intel Xeon Platinum 8375C).", "Our DFT code, HSE06 single point with band energies (14 atoms, 3×3×3 k-mesh, bands at 5 k-points): 19 s on 16 vCPUs (AMD EPYC).", "Our DFT code, r²SCAN single point with band energies (14 atoms, 54 k-points, bands at 4 k-points): 4 s on 4 vCPUs (Intel Xeon 6975P-C).", "Our DFT code, r²SCAN DFPT Γ-point phonons, permittivity and Born charges with their ground state (14 atoms, 32 k-points, further k-points of its own for the field's response): 32 s on 4 vCPUs (Intel Xeon 6975P-C).", "pydefect, finite-size charge corrections, 31 runs: 2 to 7 s each on 4 vCPUs, summing to 86 s.", "Its runs, timed or not, include those on the perfect crystal, and the semilocal search for the defect's structures."]}}